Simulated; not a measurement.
{"formula": "Nd3NiAlS7", "space_group": "P6_3", "property": "relaxed structure and formation energy", "method": {"name": "r²SCAN", "program": "our DFT code", "known_error": "On compounds of trivalent lanthanides with 4f in the core in our tests, it missed measured volumes by 1.5% and five formation enthalpies by 0.1 eV per atom on average. Its competing phases and elements may have used any of our builds. Put on one zero, their energies agreed within 0.13 meV per atom in nine of ten, but about one magnetic run in fifty ended in another state."}, "notes": ["The hull is built from a list of measured and predicted phases of these elements, in the same method. Most of those were relaxed by a learned potential and then loosely by DFT, which in a few left the potential's cell as it was.", "A label such as S1 counts that element's sites, in the structure's order.", "Our list of phases has no other structure of this formula, so none was compared.", "Nd is calculated as trivalent, with its 4f electrons held in the core, so their moment and levels are left out. Its PAW file is pslibrary's, regenerated with an added f projector that was set by agreement with VASP.", "Holding 4f in the core leaves false steps in formation energy from one lanthanide to the next. The energy above the hull mostly cancels these steps. A frozen 4f shell overstates the lanthanides' contraction. In our r²SCAN tests against measured cells, insulators' volumes were typically 2% too large with Pr or Nd and 1 to 2% too small with Dy to Tm, against 0.5% too large with Y, La or Lu.", "r²SCAN can choose the wrong magnetic order, or give one to a crystal that really has none."], "caution": "Some of these results are doubtful; see the notes after them.", "values": {"formation_energy_eV_per_atom": -1.867, "energy_above_hull_meV_per_atom": 0, "band_gap_eV": 1.65, "gap_is_direct": false, "least_direct_gap_eV": 1.73, "density_g_per_cm3": 4.71, "volume_Å3_per_atom": 21.84, "magnetic_order_without_4f_moments": "antiferromagnetic", "kind_of_order_is_decided_in_this_method": true, "net_moment_without_4f_moments_μB_per_formula_unit": 0.0, "dimensions_of_bonding": 3, "is_polar": true, "nearest_neighbours_Å": {"Al–S": 2.22, "Ni–S": 2.44, "Nd–S": 2.84}, "neighbours": {"Nd": "7 S at 2.84 to 3.08 Å [1 more S at 3.84 Å]", "Ni": "6 S (3 at 2.44 and 3 at 2.53 Å) [NiS₆ octahedron, angles 83 to 95°]", "Al": "4 S (1 at 2.22 and 3 at 2.25 Å) [AlS₄ tetrahedron, angles 105 to 114°]", "S1": "1 Al at 2.22 Å and 3 Nd at 2.85 Å", "S2": "2 Ni at 2.44 and 2.53 Å (77° apart) and 3 Nd (1 at 2.84 and 2 at 2.89 Å)", "S3": "1 Al at 2.25 Å and 3 Nd (1 at 2.86, 1 at 2.92 and 1 at 3.08 Å)"}, "shortest_distances_of_other_pairs_Å": {"Ni–Ni": 3.1, "Nd–Ni": 3.42, "Nd–Al": 3.63}, "lowest_mixture_of_other_formulas": [{"formula": "Nd9Al5S21", "space_group": "R3", "share_of_atoms": 0.583, "formation_energy_eV_per_atom": -2.017, "structure_is_from": "the Materials Project"}, {"formula": "Nd2S3", "space_group": "Pnma", "share_of_atoms": 0.25, "formation_energy_eV_per_atom": -2.39, "structure_is_from": "the Materials Project"}, {"formula": "NiS", "space_group": "P6_3/mmc", "share_of_atoms": 0.167, "formation_energy_eV_per_atom": -0.486}], "energy_above_that_mixture_meV_per_atom": -12}, "structure": {"cell": {"a": 9.877, "c": 6.203}, "sites": [["Nd", "6c", 0.1538, 0.3759, 0], ["Ni", "2a", 0, 0, 0.3219], ["Al", "2b", "1/3", "2/3", 0.4237], ["S", "2b", "1/3", "2/3", 0.7821], ["S", "6c", 0.0952, 0.2264, 0.5834], ["S", "6c", 0.0943, 0.5709, 0.2787]], "relaxed_in": "r²SCAN", "before_relaxation": {"source": "a calculated one from the Materials Project", "space_group": "P6_3", "cell": {"a": 10.015, "c": 6.021}, "sites": [["Nd", "6c", 0.1404, 0.3722, 0], ["Ni", "2a", 0, 0, 0.275], ["Al", "2b", "1/3", "2/3", 0.423], ["S", "2b", "1/3", "2/3", 0.7922], ["S", "6c", 0.087, 0.2277, 0.5397], ["S", "6c", 0.0976, 0.58, 0.2744]]}}, "notes_on_the_results": {"notes": ["DFT reaches this structure both by itself and after a learned potential has taken the relaxation's first steps. No distortion of lower symmetry was looked for, except any that an order of spins or orbitals brings, so the crystal may be unstable against one.", "Through its 7 S, Nd shares a face with 1 Ni, edges with 4 Nd, 1 Ni and 1 Al, and corners with 6 Nd, 1 Ni and 2 Al. Through its 6 S, Ni shares faces with 3 Nd and 2 Ni, edges with 3 Nd, and corners with 3 Nd. Through its 4 S, Al shares edges with 3 Nd, and corners with 6 Nd.", "The formation energy is relative to double hcp Nd, ferromagnetic fcc Ni, fcc Al and orthorhombic S₈.", "The relaxed crystal is itself among the listed phases, one from the Materials Project, and the Materials Project or the COD lists a sample in its space group.", "The band gap is indirect, from a point near k = (0.2, 0, 0.33) to L. At their nearest, the two edges' k-points lie 0.28 Å⁻¹ apart. The least direct gap lies at L. Here k is in the reciprocal axes of the conventional cell.", "Without a U, the gap in r²SCAN of a compound with moments on an open d shell can be several times too narrow."]}, "run_times": {"relaxation_and_ground_state": ["The learned potential PET-OMat, first guess at the structure, which DFT may not use (24 atoms): 9 s on 4 vCPUs (Intel Xeon).", "Our DFT code, r²SCAN single point, 4 runs (24 atoms, 36 k-points): from 23 s (light settings) to 47 s (spin-polarised) on 4 vCPUs (AMD EPYC), summing to 2.6 min.", "Our DFT code, r²SCAN single point, 8 runs (spin-polarised): from 14 s (24 atoms, 4×4×4 k-mesh, light settings) to 73 s (48 atoms, 32 k-points, light settings) on 16 vCPUs (AMD EPYC), summing to 4.9 min.", "Our DFT code, r²SCAN relaxation, 3 runs (24 atoms, spin-polarised): from 21 s (16 k-points, 5 steps) to 50 s (96 k-points, 5 steps) on 16 vCPUs (AMD EPYC), summing to 1.7 min.", "Our DFT code, r²SCAN single point with band energies, 2 runs (24 atoms, 96 k-points, spin-polarised): 67 s (bands at 61 k-points) and 83 s (bands at 96 k-points) on 16 vCPUs (AMD EPYC).", "Together these used 2.6 vCPU-hours."]}}